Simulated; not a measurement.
{"formula": "K4TlF5", "space_group": "I4/m", "property": "refractive index and optical absorption", "method": {"name": "r²SCAN with spin–orbit coupling, by independent particles, with the shift that would give HSE06's gap without the coupling, and without excitons, local fields or phonons", "program": "dft", "known_error": "In our tests it missed 15 measured gaps of compounds of Tl, Pb or Bi by 0.4 eV on average, mostly too low, and eight refractive indices were 4% too high."}, "notes": ["Each transition is smeared by 0.1 eV, which limits how well an onset is placed.", "In our tests on five halides of Tl or Pb, HSE06's gap with the coupling was 0.4 to 1.0 eV narrower than the measured one.", "The remaining notes are on the crystal's structure and ground state.", "Without spin–orbit coupling, the gap in r²SCAN of a halide of Tl or Pb is typically about 10% too narrow.", "With spin–orbit coupling a gap in r²SCAN is usually too narrow, so it needn't be nearer the real one than the gap without."], "structure": {"cell": {"a": 8.493, "c": 5.373}, "sites": [["K", "8h", 0.199, 0.3972, 0], ["Tl", "2a", 0, 0, 0], ["F", "2b", 0, 0, 0.5], ["F", "8h", 0.1034, 0.6919, 0]], "relaxed_in": "r²SCAN", "starting_structure": "a calculated one from the Alexandria database"}, "values": {"refractive_index_at_long_wavelengths": 1.56, "electronic_permittivity": 2.43, "refractive_index_at_589_nm": 1.58, "refractive_index_at_589_nm_by_polarisation": {"across c": 1.58, "along c": 1.6}, "birefringence_at_long_wavelengths": 0.017, "birefringence_at_589_nm": 0.022, "abbe_number": 33, "onset_of_direct_absorption_at_1_per_μm_eV": 5.17, "onset_above_band_gap_eV": 0.0, "onset_of_direct_absorption_at_10_per_μm_eV": 5.17, "direct_absorption_at_589_nm_per_μm": 0, "efficiency_of_an_ideal_solar_cell_0.5_μm_thick_by_direct_absorption_percent": 0.0}, "ground_state": {"method": "r²SCAN", "program": "dft", "energy_above_hull_meV_per_atom": 11, "magnetic_order": "none"}, "notes_on_the_results": {"notes": ["Every transition is moved up by 0.77 eV, which without the coupling would make the least direct gap 5.73 eV, as in HSE06. The coupling narrows r²SCAN's least direct gap by 0.56 eV, to 4.40 eV, which the shift makes 5.17 eV. It narrows r²SCAN's band gap by 0.46 eV, and the same change turns the 5.63 eV in HSE06 into 5.17 eV.", "Up to 12 eV, the mean ε₂, smoothed by 0.1 eV, has 6 peaks, of which the lowest in energy and the most prominent are 1.6 at 5.3 eV, 2.4 at 6.3 eV, 2.0 at 8.5 eV and 1.9 at 11.2 eV.", "Without the coupling, by the same functional and shift, absorption would reach 1 per μm at 5.73 eV, which is 0.10 eV above its band gap of 5.63 eV; the index at 589 nm would be 1.57; the Abbe number would be 37.3; a film's efficiency would be 0.0%."]}, "run_times": {"this_property": ["r²SCAN single point (10 atoms, 45 k-points): 8 s on 4 vCPUs (Intel Xeon).", "HSE06 single point with band energies (10 atoms, 45 k-points, bands at 4 k-points): 15 s on 16 vCPUs (Intel Xeon).", "r²SCAN+SOC single point with band energies (10 atoms, 45 k-points, with a search for the band edges over many further k-points): 13 s on 16 vCPUs (Intel Xeon).", "r²SCAN+SOC single point with independent-particle optics (10 atoms, 5×5×5 k-mesh, 20×20×20 k-mesh for the optics, 162 bands): 15 min on 16 vCPUs (Intel Xeon).", "r²SCAN single point with independent-particle optics (10 atoms, 5×5×5 k-mesh, 20×20×20 k-mesh for the optics, 81 bands): 1.7 min on 16 vCPUs (Intel Xeon).", "r²SCAN single point with independent-particle optics (10 atoms, 96 k-points, 48-point k-mesh for the optics, 81 bands, k·p interpolation between the k-points): 33 s on 4 vCPUs (Intel Xeon).", "Together these used 4.6 vCPU-hours."]}}